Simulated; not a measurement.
{"formula": "Er4PdGa12", "space_group": "Im-3m", "property": "electric field gradients and quadrupole couplings", "method": {"name": "r²SCAN", "program": "our DFT code", "known_error": "In our tests on 74 crystals, 83 quadrupole couplings of various elements lay typically 10% from the measured ones, and within 25% four times in five, though small ones can be far off."}, "notes": ["In our tests on five metals of lanthanides with 4f in the core, each relaxed in both codes, our DFT code's and VASP's gradients at atoms other than the lanthanide and Pt differed by up to a quarter, and small ones and their asymmetries by more.", "The remaining notes are on the crystal's structure and ground state.", "Er is calculated as trivalent, with its 4f electrons held in the core, so their moment and levels are left out. Its PAW file is pslibrary's, regenerated with an added f projector that was set by agreement with VASP."], "caution": "Some of these results are doubtful; see the notes after them.", "structure": {"cell": {"a": 8.511}, "sites": [["Er", "8c", 0.25, 0.25, 0.25], ["Pd", "2a", 0, 0, 0], ["Ga", "12d", 0.25, 0, 0.5], ["Ga", "12e", 0.2973, 0, 0]], "relaxed_in": "r²SCAN", "starting_structure": "a calculated one from the Materials Project"}, "values": {"sites": null}, "ground_state": {"method": "r²SCAN", "program": "our DFT code", "energy_above_hull_meV_per_atom": 0, "magnetic_order_without_4f_moments": "none"}, "notes_on_the_results": {"notes": ["The gradients are for atoms at rest. Vzz is the tensor's principal value of largest size, in 10²¹ V/m², and η its asymmetry. C_Q is the size of eQVzz/h, for ⁶⁹Ga, which has spin 3/2 and Q = +171 mb (Stone, IAEA, INDC(NDS)-0833, 2021). A site's number counts its element's sites in the structure's order. None is given as a value, since a gradient at Ga didn't settle.", "At Ga1, Vzz = +6.02 along ⟨100⟩ and η = 0, so ⁶⁹Ga has C_Q = 24.9 MHz and its NQR line at 12.5 MHz.", "The gradient at Ga2 didn't settle, since its Vzz of about +0.34 changes by 0.24 on a coarser mesh of k-points.", "By Löwdin's projections, Ga1's p orbital along the axis of Vzz holds 0.59 electrons, and the two across it 0.74 each on average. These counts move charge from anions to cations, so they compare only between sites with like neighbours, and to about 0.03 electron. In our tests an imbalance of under 0.2 electron followed the gradient poorly.", "Vzz at other sites: Er +8.67, Pd 0 by symmetry. Vzz at Er is unsure, since the 4f electrons are frozen as a round shell, which leaves out their own gradient.", "At another element's site that isn't called unsure, a coarser mesh of k-points may change the gradient by up to a quarter, or by 0.04 × 10²¹ V/m² where it is small."]}, "run_times": {"this_property": ["Our DFT code, r²SCAN single point with electric field gradients (17 atoms, 9×9×9 k-mesh): 17 s on 16 vCPUs (AMD EPYC).", "Our DFT code, r²SCAN single point with electric field gradients (17 atoms, 7×7×7 k-mesh): 25 s on 4 vCPUs (AMD EPYC).", "Our DFT code, r²SCAN single point (17 atoms, 7×7×7 k-mesh): 31 s on 4 vCPUs (AMD EPYC).", "Together these used 8.3 vCPU-minutes."]}}